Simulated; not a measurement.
{"formula": "InCrO3", "space_group": "R-3", "property": "Bader charges", "method": {"name": "r²SCAN+U (U = 1 eV on Cr), with Bader's analysis of the density", "program": "our DFT code", "known_error": "In our tests on over 100 crystals, our DFT code's and VASP's mean charges of an element differed by 0.01 e in the median, and by about 0.3 e at most, in perchlorates, where our DFT code's match a calculation with all the electrons."}, "notes": ["A Bader charge is not an oxidation state: in a salt it's usually smaller, and in an alloy it also counts how the atoms share the space.", "Our own script averages the atoms' charges, and gives any maximum of the density on a bond between two like atoms of a non-metal or metalloid to those atoms.", "The remaining notes are on the crystal's structure and ground state.", "In our tests on oxides, the gap in r²SCAN with a U missed measured ones by 0.5 eV on average, and was about as often too wide as too narrow.", "r²SCAN+U can choose the wrong magnetic order, or give one to a crystal that really has none."], "caution": "The crystal's structure or ground state is in some doubt; see the notes after the results.", "values": {"mean_charges_e": {"In": 1.94, "Cr": 1.88, "O": -1.27}, "mean_basin_volumes_Å3": {"In": 11.8, "Cr": 7.9, "O": 12.1}}, "structure": {"cell": {"a": 5.242, "c": 14.137}, "sites": [["In", "6c", 0, 0, 0.1371], ["Cr", "6c", 0, 0, 0.3445], ["O", "18f", 0.0219, 0.3091, 0.255]], "relaxed_in": "r²SCAN+U (U = 1 eV on Cr)", "starting_structure": "a calculated one from the Alexandria database"}, "ground_state": {"method": "r²SCAN+U", "program": "our DFT code", "energy_above_hull_meV_per_atom": 42, "magnetic_order": "ferromagnetic", "kind_of_order_is_decided_in_this_method": false}, "notes_on_the_results": {"notes": ["The remaining notes are on the crystal's structure and ground state.", "The magnetic order is undecided, since the lowest states are too close to rank with confidence.", "The gap depends on the order: in r²SCAN+U and on the same k-points, another state, with opposed spins and no net moment, has a gap that is 0.29 eV wider."]}, "run_times": {"this_property": ["Our DFT code, r²SCAN+U single point with Bader charges (10 atoms, 8×8×8 k-mesh, spin-polarised): 16 s on 16 vCPUs (AMD EPYC)."]}}